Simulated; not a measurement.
{"formula": "YScPd4Ga2", "space_group": "P-6m2", "property": "orbital make-up of the electronic states", "method": {"name": "r²SCAN, with Löwdin's projections of the states", "program": "our DFT code", "known_error": "In our tests on 61 crystals, our DFT code and VASP agreed within 0.05 eV on a centre and 1 point on a share nine times in ten, but another choice of orbitals often changes a share by 10 to 60% of itself, and typically moves a centre by 0.1 eV, or by 0.3 for an early metal's d and 0.7 for a metal's p."}, "notes": ["Our DFT code projects the states on free atoms' orbitals, made orthogonal by Löwdin's method, and our own script averages over energy, so counts and shares are approximate.", "A shell's centre is the mean energy of the middle 80% of its filled states, over all its element's atoms, and its marks are the means around their 10% and 90% points. Its count includes its share of the bonds, so a formally empty shell has one too.", "Energies are from the Fermi level, and states are counted down to −12 eV, or −17 for Y 4d, Sc 3d, Ga 4s and Ga 4p. A shell may have gaps between its marks, so its centre is a mean and needn't be a level. Weight in a distant band can pull a mark far out, and the centre too.", "Densities of states are of both spins, and are converged to about 5%, except beside narrow peaks and in dips. Those at the Fermi level are averaged over about 0.1 eV, so beside a steep edge they take in its tail.", "The rest of the states lies in shells that aren't named, such as most elements' outer s, or in no orbital, as between the atoms. Most metals' empty p shells aren't projected on, so their neighbours' counts and shares take in part of that weight.", "The d shells of Y and Sc are wide enough to take in part of the neighbours' states, so their weight in the filled states and at the Fermi level can be too high."], "structure": {"cell": {"a": 4.32, "c": 8.804}, "sites": [["Y", "1a", 0, 0, 0], ["Sc", "1d", "1/3", "2/3", 0.5], ["Pd", "2g", 0, 0, 0.3404], ["Pd", "2h", "1/3", "2/3", 0.1765], ["Ga", "2i", "2/3", "1/3", 0.262]], "relaxed_in": "r²SCAN", "starting_structure": "a calculated one from the Open Quantum Materials Database"}, "values": {"filled_shells": {"Y 4d": {"electrons_per_atom": 1.9, "centre_eV": -2.57, "lower_mark_eV": -5.9, "upper_mark_eV": -0.3}, "Sc 3d": {"electrons_per_atom": 1.6, "centre_eV": -2.3, "lower_mark_eV": -5.3, "upper_mark_eV": -0.2}, "Pd 4d": {"electrons_per_atom": 9.3, "centre_eV": -3.48, "lower_mark_eV": -4.8, "upper_mark_eV": -2.1}, "Ga 4s": {"electrons_per_atom": 1.2, "centre_eV": -6.76, "lower_mark_eV": -8.3, "upper_mark_eV": -1.6}, "Ga 4p": {"electrons_per_atom": 2.3, "centre_eV": -3.05, "lower_mark_eV": -5.2, "upper_mark_eV": -0.3}}, "states_at_the_fermi_level_per_eV_per_atom": 0.55, "mean_states_per_eV_per_atom_in_ranges_from_the_fermi_level": {"−1.5 to 0 eV": 0.43, "−0.3 to 0 eV": 0.54, "0 to 0.3 eV": 0.58, "0 to 1.5 eV": 0.53}, "shares_at_the_fermi_level_percent": {"Ga 4p": 34, "Sc 3d": 18, "Y 4d": 15, "Pd 4d": 15, "Ga 4s": 2, "the rest": 16}, "states_at_the_fermi_level_per_eV_per_atom_of_its_element": {"Y 4d": 0.67, "Sc 3d": 0.77, "Pd 4d": 0.16, "Ga 4s": 0.043, "Ga 4p": 0.76}}, "ground_state": {"method": "r²SCAN", "program": "our DFT code", "energy_above_hull_meV_per_atom": 14, "magnetic_order": "none"}, "notes_on_the_results": {"notes": ["Within 1.5 eV of the Fermi level the density of states, per eV and atom and averaged over about 0.1 eV, is highest (0.74) at +1.20 eV. Within 1.5 eV of the Fermi level it is lowest (0.25) at +0.70 eV."]}, "run_times": {"this_property": ["Our DFT code, r²SCAN single point with density of states (8 atoms, 400 k-points, 2,592-point k-mesh for the density of states): 63 s on 4 vCPUs (AMD EPYC)."]}}